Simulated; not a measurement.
{"formula": "C3H14AgClN6OS3", "space_group": "P-1", "property": "relaxed structure and formation energy", "method": {"name": "r²SCAN+rVV10", "program": "dft", "known_error": "On molecular and organic crystals with hydrogen in our tests, none with a Hubbard U, it put 14 formation energies 0.1 eV per atom below their measured enthalpies, and made volumes 5% too small, on average. Its competing phases and elements may have used any of our builds. Put on one zero, their energies agreed within 0.13 meV per atom in nine of ten, but about one magnetic run in fifty ended in another state."}, "notes": ["The hull is built from a list of measured and predicted phases of these elements, in the same method. Most of those were relaxed by a learned potential and then loosely by DFT, which in a few left the potential's cell as it was.", "In our tests the cohesive energies of 22 transition metals missed by 0.4 eV per atom on average, and a compound carries its elements' errors in proportion.", "The formation energy leaves out zero-point energy, which matters with so much hydrogen, and in our tests those of compounds rich in N–H bonds lay 0.06 to 0.19 eV per atom below their measured enthalpies.", "The cohesive energy is relative to free atoms, and not to free molecules.", "The groups are judged by their atoms' distances, and leave out bonds to metals.", "A label such as C1 counts that element's sites, in the structure's order.", "The formation energy is relative to fcc Ag, graphite, O₂ molecules, N₂ molecules, H₂ molecules, orthorhombic S₈ and Cl₂ molecules.", "Our list of phases has no other structure of this formula, so none was compared.", "r²SCAN+rVV10 puts Cu's and Ag's filled d levels too high, so such a compound's gap is typically 0.6 to 1.1 eV too narrow, and can close."], "structure": {"cell": {"a": 6.051, "b": 9.963, "c": 10.865, "alpha": 99.47, "beta": 91.95, "gamma": 103.15}, "sites": [["Ag", "2i", 0.1229, 0.0307, 0.3886], ["C", "2i", 0.0832, 0.6866, 0.4571], ["C", "2i", 0.1926, 0.1938, 0.1433], ["C", "2i", 0.3853, 0.8115, 0.2064], ["O", "2i", 0.4856, 0.5283, 0.6312], ["N", "2i", 0.1081, 0.5843, 0.3673], ["N", "2i", 0.1772, 0.314, 0.1087], ["N", "2i", 0.1904, 0.7947, 0.1385], ["N", "2i", 0.2169, 0.7194, 0.5616], ["N", "2i", 0.3938, 0.1611, 0.141], ["N", "2i", 0.4821, 0.2758, 0.8288], ["H", "2i", 0.0092, 0.5639, 0.2862], ["H", "2i", 0.0304, 0.3466, 0.1161], ["H", "2i", 0.0955, 0.8669, 0.1548], ["H", "2i", 0.148, 0.7177, 0.0625], ["H", "2i", 0.1851, 0.7903, 0.6331], ["H", "2i", 0.2374, 0.5344, 0.3726], ["H", "2i", 0.3156, 0.379, 0.0831], ["H", "2i", 0.3316, 0.6623, 0.5782], ["H", "2i", 0.3418, 0.2718, 0.7736], ["H", "2i", 0.3892, 0.4372, 0.592], ["H", "2i", 0.418, 0.0798, 0.1806], ["H", "2i", 0.4396, 0.538, 0.7169], ["H", "2i", 0.4717, 0.6476, 0.095], ["H", "2i", 0.4661, 0.7684, 0.8766], ["S", "2i", 0.0469, 0.915, 0.8159], ["S", "2i", 0.1295, 0.2271, 0.5665], ["S", "2i", 0.4705, 0.9399, 0.3357], ["Cl", "2i", 0.2592, 0.543, 0.8961]], "relaxed_in": "r²SCAN+rVV10", "before_relaxation": {"source": "a measured one from the Crystallography Open Database", "space_group": "P-1", "cell": {"a": 6.124, "b": 9.964, "c": 11.063, "alpha": 99.93, "beta": 92.39, "gamma": 102.72}, "sites": [["Ag", "2i", 0.125, 0.0319, 0.3849], ["C", "2i", 0.082, 0.6899, 0.4534], ["C", "2i", 0.1905, 0.1978, 0.1453], ["C", "2i", 0.3908, 0.815, 0.2059], ["O", "2i", 0.4846, 0.5263, 0.631], ["N", "2i", 0.1077, 0.5893, 0.363], ["N", "2i", 0.1726, 0.3157, 0.1086], ["N", "2i", 0.2005, 0.7991, 0.1372], ["N", "2i", 0.2111, 0.7189, 0.5572], ["N", "2i", 0.3901, 0.1671, 0.1453], ["N", "2i", 0.4791, 0.2727, 0.8282], ["H", "2i", 0.0214, 0.5699, 0.2937], ["H", "2i", 0.0424, 0.3393, 0.1075], ["H", "2i", 0.1103, 0.8555, 0.1572], ["H", "2i", 0.1645, 0.7321, 0.0717], ["H", "2i", 0.1941, 0.7855, 0.6171], ["H", "2i", 0.2109, 0.5421, 0.3725], ["H", "2i", 0.2911, 0.37, 0.0856], ["H", "2i", 0.3144, 0.6717, 0.5666], ["H", "2i", 0.3518, 0.265, 0.7848], ["H", "2i", 0.406, 0.45, 0.5966], ["H", "2i", 0.4078, 0.09, 0.169], ["H", "2i", 0.447, 0.541, 0.7015], ["H", "2i", 0.4799, 0.6614, 0.1057], ["H", "2i", 0.4949, 0.7762, 0.8784], ["S", "2i", 0.0433, 0.9105, 0.814], ["S", "2i", 0.1261, 0.2214, 0.5689], ["S", "2i", 0.4718, 0.9425, 0.335], ["Cl", "2i", 0.2639, 0.5442, 0.8971]]}}, "values": {"formation_energy_eV_per_atom": -0.387, "energy_above_hull_meV_per_atom": 40, "cohesive_energy_eV_per_atom": 3.88, "band_gap_eV": 3.24, "gap_is_direct": false, "least_direct_gap_eV": 3.25, "density_g_per_cm3": 2.06, "volume_Å3_per_atom": 10.82, "magnetic_order": "none", "covalent_groups_of_non_metals_per_formula_unit": {"CH4N2S": 3, "H2O": 1}, "dimensions_of_bonding": 0, "is_polar": false, "nearest_neighbours_Å": {"O–H": 0.98, "N–H": 1.01, "C–N": 1.32, "C–S": 1.71, "H–Cl": 2.26, "Ag–S": 2.51}, "neighbours": {"Ag": "4 S at 2.51 to 2.80 Å and 1 Ag at 2.96 Å [AgS₄ tetrahedron, uneven bonds, angles 94 to 122°]", "C1, C2 and C3": "2 N at 1.32 to 1.33 Å (118 to 120° apart) and 1 S at 1.71 to 1.74 Å", "O": "2 H at 0.98 Å (102° apart)", "N1, N2, N3, N4, N5 and N6": "2 H at 1.01 to 1.02 Å (118 to 119° apart) and 1 C at 1.32 to 1.33 Å", "H1, H2, H13 and H14": "1 N at 1.01 to 1.02 Å, facing 1 Cl at 2.28 to 2.45 Å (N–H···Cl 153 to 166°)", "H3, H5, H9 and H11": "1 N at 1.01 to 1.02 Å, facing 1 S at 2.41 to 2.49 Å (N–H···S 152 to 167°)", "H4 and H7": "1 N at 1.01 Å, facing 1 Cl at 2.50 to 2.52 Å (N–H···Cl 146 to 150°)", "H6 and H8": "1 N at 1.02 Å, facing 1 O at 1.92 to 1.94 Å (N–H···O 165 to 168°)", "H10": "1 O at 0.98 Å, facing 1 S at 2.28 Å (O–H···S 161°)", "H12": "1 O at 0.98 Å, facing 1 Cl at 2.26 Å (O–H···Cl 168°)", "S1 and S3": "1 C at 1.71 to 1.72 Å and 1 Ag at 2.52 to 2.60 Å (C–S–Ag 99 to 105°)", "S2": "1 C at 1.74 Å and 2 Ag at 2.51 and 2.80 Å", "Cl": "2 H at 2.26 and 2.28 Å (110° apart)"}, "lowest_mixture_of_other_formulas": [{"formula": "C3H6N6", "space_group": "P2_1/c", "share_of_atoms": 0.259, "formation_energy_eV_per_atom": -0.23}, {"formula": "(NH4)2S5", "space_group": "P2_1/c", "share_of_atoms": 0.259, "formation_energy_eV_per_atom": -0.3, "structure_is_from": "the Materials Project"}, {"formula": "NH4Cl", "space_group": "P-43m", "share_of_atoms": 0.207, "formation_energy_eV_per_atom": -0.706, "structure_is_from": "the Materials Project"}, {"formula": "NH4CH2O2N", "space_group": "Ibam", "share_of_atoms": 0.19, "formation_energy_eV_per_atom": -0.731, "structure_is_from": "the Materials Project"}, {"formula": "Ag2S", "space_group": "P2_1/c", "share_of_atoms": 0.052, "formation_energy_eV_per_atom": -0.107, "structure_is_from": "the Materials Project"}, {"formula": "C", "share_of_atoms": 0.035}], "energy_above_that_mixture_meV_per_atom": 40}, "measured": ["Measured at 100 K: a = 6.124 Å, b = 9.964 Å, c = 11.063 Å, α = 99.93°, β = 92.39° and γ = 102.72° (Bowmaker et al., Dalton Transactions, 2010; COD 7025524). The relaxed volume is 2.9% smaller. In the measured cell, the relaxed fractional coordinates put every atom but H within 0.08 Å of its measured place, and every H within 0.21 Å. A measured place of H is often rough, above all where it was found with X-rays, which hardly see H and put it too near the atom that it is bonded to. One Ag atom's nearest Ag in the measured crystal lies at 3.11 Å, and in the relaxed one those two lie 2.96 Å apart. Either the calculation or the measurement may be at fault, since published coordinates are often much less sure than the cell.", "Measured: volume 11.14 Å³/atom (100 K, diffraction)."], "notes_on_the_results": {"notes": ["DFT reaches this structure both by itself and after a learned potential has taken the relaxation's first steps. No distortion of lower symmetry was looked for, except any that an order of spins or orbitals brings, so the crystal may be unstable against one.", "Through its 4 S, Ag shares an edge with 1 Ag, and corners with 4 C. Through its 2 N and 1 S, C1 shares corners with 2 Ag. Through their 2 N and 1 S, C2 and C3 each share a corner with 1 Ag. That count leaves out O and Cl.", "The strongest bonds, judged by their lengths, form separate Ag₂C₆N₁₂H₂₄S₆ and H₂O groups and single Cl atoms, and the shortest contact between those is O–H at 1.92 Å. Between atoms other than H it is O–O at 2.83 Å.", "The relaxed crystal is itself among the listed phases, one from the Materials Project, and the Materials Project or the COD lists a sample in its space group.", "No moments survive from a start with parallel spins.", "The band gap is indirect, from the zone-boundary point k = (0.5, 0, 0) to the zone-boundary point k = (0.5, 0, −0.5). At their nearest, the two edges' k-points lie 0.29 Å⁻¹ apart. The least direct gap lies at the zone-boundary point k = (0.5, 0, −0.5). Here k is in the reciprocal axes of the conventional cell."]}, "run_times": {"relaxation_and_ground_state": ["The learned potential PET-MAD, first guess at the structure, which DFT may not use (58 atoms): 44 s on 4 vCPUs (AMD EPYC).", "r²SCAN+rVV10 single point, 2 runs (58 atoms, 16 k-points, spin-polarised): 16 to 21 s each on 16 vCPUs (Intel Xeon).", "r²SCAN+rVV10 relaxation, 3 runs (58 atoms): from 17 s (12 k-points, 8 steps) to 48 s (16 k-points, 12 steps) on 16 vCPUs (Intel Xeon), summing to 1.7 min.", "r²SCAN+rVV10 single point with band energies, 2 runs (58 atoms, 16 k-points): 23 s (bands at 30 k-points) and 36 s (bands at 82 k-points) on 16 vCPUs (Intel Xeon).", "Together these used 56 vCPU-minutes."]}}